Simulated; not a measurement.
{"formula": "Ca8Pt2Zn", "space_group": "Cm", "property": "orbital make-up of the electronic states", "method": {"name": "r²SCAN, with Löwdin's projections of the states", "program": "our DFT code", "known_error": "In our tests on 61 crystals, our DFT code and VASP agreed within 0.05 eV on a centre and 1 point on a share nine times in ten, but another choice of orbitals often changes a share by 10 to 60% of itself, and typically moves a centre by 0.1 eV, or by 0.3 for an early metal's d and 0.7 for a metal's p."}, "notes": ["Our DFT code projects the states on free atoms' orbitals, made orthogonal by Löwdin's method, and our own script averages over energy, so counts and shares are approximate.", "A shell's centre is the mean energy of the middle 80% of its filled states, over all its element's atoms, and its marks are the means around their 10% and 90% points. Its count includes its share of the bonds, so a formally empty shell has one too.", "In our tests against measurement (in arXiv:1505.05245 and arXiv:2007.11150), r²SCAN put the d states of Zn and Cd 1.6 to 3.2 eV too high.", "Energies are from the Fermi level, and states are counted down to −12 eV, or −17 for Zn 3d. A shell may have gaps between its marks, so its centre is a mean and needn't be a level. Weight in a distant band can pull a mark far out, and the centre too.", "Densities of states are of both spins, and are converged to about 5%, except beside narrow peaks and in dips. Those at the Fermi level are averaged over about 0.1 eV, so beside a steep edge they take in its tail.", "The empty d shell of Ca is projected on for the shares, and not for the counts.", "The d shell of Ca is wide enough to take in part of the neighbours' states, so its weight at the Fermi level can be too high.", "These states are calculated without spin–orbit coupling, which would split Pt 5d."], "caution": "Some of these results are doubtful; see the notes after them.", "structure": {"cell": {"a": 9.02, "b": 13.171, "c": 5.861, "beta": 104.03}, "sites": [["Ca", "2a", 0, 0, 0], ["Ca", "2a", 0.2509, 0, 0.5964], ["Ca", "4b", 0.123, 0.261, 0.7958], ["Ca", "4b", 0.3211, 0.3663, 0.3807], ["Ca", "4b", 0.4266, 0.1343, 0.2057], ["Pt", "4b", 0.1248, 0.1854, 0.2984], ["Zn", "2a", 0.6255, 0, 0.8826]], "relaxed_in": "r²SCAN", "starting_structure": "a calculated one from the Alexandria database"}, "values": {"filled_shells": {"Pt 5d": {"electrons_per_atom": 9.5, "centre_eV": -3.16, "lower_mark_eV": -3.4, "upper_mark_eV": -3.0}, "Zn 3d": {"electrons_per_atom": 10.0, "centre_eV": -7.09, "lower_mark_eV": -7.2, "upper_mark_eV": -7.0}}, "states_at_the_fermi_level_per_eV_per_atom": 0.71, "mean_states_per_eV_per_atom_in_ranges_from_the_fermi_level": {"−1.5 to 0 eV": 0.49, "−0.3 to 0 eV": 0.66, "0 to 0.3 eV": 0.67, "0 to 1.5 eV": 0.93}, "shares_at_the_fermi_level_percent": {"Ca 3d": 57, "Pt 5d": 2, "the rest": 40}, "states_at_the_fermi_level_per_eV_per_atom_of_its_element": {"Ca 3d": 0.56, "Pt 5d": 0.087, "Zn 3d": 0.004}}, "ground_state": {"method": "r²SCAN", "program": "our DFT code", "energy_above_hull_meV_per_atom": 65, "magnetic_order": "none"}, "notes_on_the_results": {"notes": ["Within 1.5 eV of the Fermi level the density of states, per eV and atom and averaged over about 0.1 eV, is highest (1.33) at +1.45 eV. Within 1.5 eV of the Fermi level it is lowest (0.29) at −1.15 eV.", "The rest of the states lies in shells that aren't named, such as most elements' outer s, or in no orbital, as between the atoms. At the Fermi level it is so large that the named shells are a poor description. Most metals' empty p shells aren't projected on, so their neighbours' counts and shares take in part of that weight."]}, "run_times": {"this_property": ["Our DFT code, r²SCAN single point with density of states, 2 runs (11 atoms, 150 k-points, 972-point k-mesh for the density of states): 86 to 98 s each on 16 vCPUs (AMD EPYC).", "Of these, the runs added for the analysis of the shells (methods run: r²SCAN) used 26 vCPU-minutes.", "Of these, the runs added for the analysis of the Fermi level (methods run: r²SCAN) used 23 vCPU-minutes.", "A calculation may also rest on runs that weren't added for it."]}}